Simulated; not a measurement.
{"material": "amorphous SiO₂/largely crystalline HfO₂ with an oxide layer of 75% Sn and 25% Ce", "family": "dipole layers between amorphous silica and largely crystalline hafnia", "design": {"dopant": "Sn", "codopant": "Ce", "share": 25}, "added_cations_1e14_per_cm2": {"Ce": 1.81, "Sn": 5.44}, "method": "Learned potentials made this structure. NEP89 quenched the two films, and PET-MAD relaxed them, and then, with every mass set to 25 u, melted the middle of the stack at 5000 K, held it at 3200 K for 4.5 ps, cooled it to 1400 K in 9 ps and then to 100 K, and relaxed it. r²SCAN at 500 eV (PAW, Γ point, dipole correction) then relaxed it for up to 12 steps, towards 0.12 eV/Å. Atoms tagged 0 stayed where the potentials put them, and those tagged 2 moved as one body. The undoped stacks' and crystalline oxides' values were calculated beforehand in the DFT code, with the same PAW files. A threshold shift is the vacuum step of a blank, which is the same stack with a layer of HfO₂, less this stack's.", "check_against_measurements": "This method missed its check: for six elements, differences between mean shifts were 0.32 V off, where 0.25 was allowed and predicting no change gives 0.44. That supports a large change's direction, and not its size. The other quantities are unchecked. No measured shift was compared for Ce. No measured shift was compared for Sn.", "limits": "There is no silicon channel, gate metal or fixed charge, and the layer was put at the interface by hand. The potentials have no explicit long-range electrostatics. PET-MAD's energies favour large dipoles more than r²SCAN's do, so it probably exaggerates differences between layers. The slab's free faces can set its gap. The melt's height is fixed by an assumed volume for each oxide, which the added thickness mostly repeats.", "note": "This is one small glass. Its step scatters from glass to glass by 0.6 to 1.2 V, depending on the layer, so only the mean of many is a prediction. A state's shares are as the DFT code divides it among the atoms, and another division would give other shares.", "zero_of_the_shifts": "The blank only adds HfO₂ to HfO₂, which should shift nothing, yet its vacuum step lies 0.26 ± 0.05 V from that of the stack with no layer, for an unknown cause. So the zero of these shifts is unsure by about that much, and those from the blank were mostly more negative than the measured ones. This layer's mean shift is negative from the blank and positive from the stack with no layer, so the calculation doesn't show which way it moves a threshold.", "threshold_shift_of_all_cells_V": {"mean": -0.17, "standard_error": 0.061, "cells": 120, "mean_from_the_stack_with_no_layer": 0.108}, "r2SCAN": {"vacuum_step_hafnia_less_silica_eV": -0.298, "slab_gap_eV": 1.646, "highest_filled_state_shares": {"O": 0.95, "Si": 0.0, "Hf": 0.05, "Sn": 0.0, "Ce": 0.0}, "lowest_empty_state_shares": {"O": 0.04, "Si": 0.0, "Hf": 0.0, "Sn": 0.0, "Ce": 0.96}, "threshold_shift_V": -1.543, "largest_force_left_eV_per_angstrom": 0.12, "dopants": {"Ce": {"effective_coordination_number": 3.86, "oxygen_bond_angstrom": 2.171, "share_of_its_oxygens_on_Si": 0.0, "share_of_its_oxygens_on_Hf": 0.57}, "Sn": {"effective_coordination_number": 5.12, "oxygen_bond_angstrom": 2.02, "share_of_its_oxygens_on_Si": 0.44, "share_of_its_oxygens_on_Hf": 0.32}}, "Si_O_Si_bridges": 41, "oxygens_on_one_Si": 14, "O_O_bonds": 0}, "structure_from_the_learned_potentials": {"cell_angstrom": [10.5, 10.5, 30.0], "elements": "O Si O Si O O Si Si O Si O Si O O O O Si O O O O Si Si O O O Si O O O O O Si O O O O Si O O O O Si O O Si Si Si O O O Si O O Si O O O O O O Si Si O O O O O Si Si Si Si O Hf O O Hf O O O Hf Hf O O O Hf O Hf O Hf O O Hf O O O O Hf O O O O O Hf Hf O O Hf Hf O O Hf Hf O Hf O O Hf O O O O O O O O Hf O Hf O Hf O O O O O O Hf O O O Hf Hf Hf Sn Ce Sn O O O Ce O Sn Sn O O O O O O O Sn O Sn O O O O", "tags": "001110000111110001010111100110010101011101101011111100110110000000000011112222222112121111212222121111112121222222222121111222211122121211112111111111111111111111111111", "positions_angstrom": [[10.264, 2.8, 5.663], [2.263, 7.018, 7.208], [5.422, 5.367, 12.623], [5.352, 9.792, 12.921], [3.765, 6.582, 11.01], [3.798, 2.827, 8.452], [10.419, 5.594, 7.703], [8.931, 3.667, 6.172], [3.517, 6.931, 6.204], [2.208, 4.595, 14.437], [4.672, 1.254, 10.252], [3.864, 2.616, 10.041], [8.853, 4.632, 15.903], [4.011, 9.069, 10.039], [2.628, 7.058, 8.788], [5.298, 7.05, 8.028], [6.586, 6.3, 8.621], [8.829, 0.93, 12.41], [7.691, 7.498, 8.686], [9.098, 6.634, 10.949], [1.378, 5.684, 7.024], [9.877, 1.518, 11.34], [2.842, 0.288, 14.21], [9.178, 2.256, 10.081], [0.458, 0.353, 11.033], [4.754, 1.205, 6.511], [3.985, 2.627, 6.848], [4.698, 8.345, 13.183], [0.572, 4.699, 14.622], [5.816, 10.239, 8.482], [1.142, 0.468, 6.293], [4.084, 0.278, 13.159], [9.658, 3.0, 8.733], [0.605, 4.718, 17.224], [2.437, 2.69, 6.3], [2.426, 3.973, 12.939], [10.167, 6.987, 8.48], [8.77, 7.083, 12.502], [4.502, 3.959, 10.644], [6.518, 10.247, 13.965], [7.506, 3.908, 5.386], [1.634, 8.405, 10.778], [5.145, 10.233, 10.012], [3.308, 9.922, 7.603], [0.224, 2.69, 12.133], [5.055, 7.336, 6.441], [0.587, 9.501, 10.161], [9.08, 7.499, 9.569], [6.216, 5.825, 10.12], [5.96, 9.961, 11.392], [9.549, 8.975, 10.038], [4.957, 5.44, 11.072], [1.452, 8.335, 6.7], [1.031, 9.946, 8.7], [3.04, 7.787, 10.169], [2.479, 2.374, 10.863], [5.306, 8.948, 6.218], [9.892, 8.169, 13.201], [2.717, 3.577, 15.543], [5.923, 6.235, 5.576], [10.247, 4.506, 8.885], [1.723, 9.815, 7.278], [6.281, 4.722, 6.147], [6.855, 5.044, 7.636], [4.933, 3.802, 6.219], [8.547, 2.899, 7.555], [9.44, 5.187, 6.482], [0.447, 2.175, 8.148], [0.943, 2.064, 6.579], [4.836, 10.209, 7.176], [1.862, 2.591, 12.331], [10.316, 5.341, 15.994], [5.71, 8.112, 18.904], [2.41, 2.14, 16.837], [0.615, 6.427, 24.551], [0.61, 8.868, 24.612], [9.365, 2.481, 24.19], [2.361, 6.476, 22.592], [4.111, 6.426, 24.549], [2.362, 1.228, 22.608], [2.361, 7.722, 24.181], [4.056, 4.095, 19.101], [8.059, 3.25, 13.609], [9.362, 9.201, 22.799], [0.425, 9.44, 16.956], [5.864, 2.48, 24.19], [4.076, 0.1, 20.979], [5.945, 1.483, 20.429], [9.368, 3.005, 18.985], [0.519, 4.244, 19.195], [5.859, 6.48, 22.592], [9.523, 10.166, 14.848], [0.614, 5.063, 23.074], [2.362, 3.946, 22.793], [7.613, 8.869, 24.614], [0.613, 3.625, 24.609], [6.138, 3.348, 15.582], [9.362, 7.724, 24.183], [7.532, 5.342, 20.992], [4.248, 2.736, 17.549], [2.424, 0.211, 18.866], [9.232, 5.519, 19.054], [7.648, 2.666, 20.874], [9.322, 6.902, 20.493], [4.112, 10.315, 23.09], [0.68, 0.108, 20.935], [9.365, 6.476, 22.595], [2.357, 6.732, 20.481], [7.614, 10.316, 23.093], [5.864, 3.951, 22.795], [7.614, 1.183, 24.567], [2.363, 2.478, 24.19], [0.612, 10.315, 23.091], [9.366, 3.946, 22.791], [7.616, 5.063, 23.072], [0.616, 1.181, 24.567], [4.11, 8.867, 24.611], [9.464, 1.593, 20.506], [4.114, 1.181, 24.566], [7.491, 7.816, 20.688], [4.088, 7.857, 20.814], [2.409, 8.165, 18.891], [1.899, 1.45, 13.501], [5.864, 9.205, 22.803], [7.616, 3.626, 24.605], [5.863, 1.232, 22.608], [5.862, 7.723, 24.181], [4.13, 5.306, 20.945], [7.389, 9.274, 19.15], [0.48, 1.705, 16.234], [4.112, 5.062, 23.074], [2.361, 9.201, 22.8], [0.61, 5.4, 20.908], [9.363, 1.227, 22.609], [9.91, 0.482, 18.847], [7.611, 6.428, 24.545], [2.055, 2.83, 18.766], [2.3, 1.499, 20.463], [2.462, 5.334, 19.022], [7.613, 0.101, 20.737], [4.112, 3.624, 24.606], [7.693, 4.112, 19.399], [4.048, 9.315, 19.396], [5.795, 6.652, 20.464], [0.689, 9.33, 19.116], [6.073, 1.691, 16.699], [0.39, 8.632, 15.07], [7.543, 8.159, 12.416], [10.368, 6.934, 15.844], [8.473, 5.862, 13.437], [9.651, 2.541, 14.522], [3.362, 0.736, 15.687], [8.318, 9.739, 13.303], [9.464, 0.395, 16.894], [5.6, 0.165, 18.89], [7.667, 10.125, 17.328], [8.295, 1.827, 16.048], [0.637, 7.89, 20.643], [6.53, 2.564, 18.68], [5.835, 5.153, 18.983], [2.887, 6.067, 14.482], [7.262, 4.777, 14.646], [0.641, 2.695, 20.79], [4.702, 6.61, 13.979], [2.026, 9.382, 14.277], [9.278, 8.432, 19.044], [6.103, 6.267, 15.254], [4.167, 2.601, 20.439]]}, "structure_after_r2SCAN": {"cell_angstrom": [10.5, 10.5, 30.0], "elements": "O Si O Si O O Si Si O Si O Si O O O O Si O O O O Si Si O O O Si O O O O O Si O O O O Si O O O O Si O O Si Si Si O O O Si O O Si O O O O O O Si Si O O O O O Si Si Si Si O Hf O O Hf O O O Hf Hf O O O Hf O Hf O Hf O O Hf O O O O Hf O O O O O Hf Hf O O Hf Hf O O Hf Hf O Hf O O Hf O O O O O O O O Hf O Hf O Hf O O O O O O Hf O O O Hf Hf Hf Sn Ce Sn O O O Ce O Sn Sn O O O O O O O Sn O Sn O O O O", "tags": "001110000111110001010111100110010101011101101011111100110110000000000011112222222112121111212222121111112121222222222121111222211122121211112111111111111111111111111111", "positions_angstrom": [[10.264, 2.8, 5.663], [2.263, 7.018, 7.208], [5.421, 5.42, 12.641], [5.325, 9.86, 12.881], [3.738, 6.53, 11.008], [3.798, 2.827, 8.452], [10.419, 5.594, 7.703], [8.931, 3.667, 6.172], [3.517, 6.931, 6.204], [2.093, 4.751, 14.376], [4.521, 1.196, 10.228], [3.844, 2.626, 10.04], [8.732, 4.824, 15.805], [4.062, 9.0, 10.034], [2.628, 7.058, 8.788], [5.298, 7.05, 8.028], [6.586, 6.3, 8.621], [8.766, 0.998, 12.344], [7.691, 7.498, 8.686], [9.141, 6.652, 10.922], [1.378, 5.684, 7.024], [9.862, 1.541, 11.32], [2.844, 0.435, 14.172], [9.158, 2.246, 10.051], [0.453, 0.375, 11.039], [4.754, 1.205, 6.511], [3.985, 2.627, 6.848], [4.635, 8.414, 13.056], [0.462, 4.968, 14.497], [5.816, 10.239, 8.482], [1.142, 0.468, 6.293], [4.093, 0.374, 13.136], [9.658, 3.0, 8.733], [0.508, 4.953, 17.072], [2.437, 2.69, 6.3], [2.302, 4.14, 12.865], [10.167, 6.987, 8.48], [8.802, 7.188, 12.44], [4.572, 3.913, 10.671], [6.494, 10.245, 13.942], [7.506, 3.908, 5.386], [1.651, 8.426, 10.777], [5.121, 10.226, 9.998], [3.308, 9.922, 7.603], [0.179, 2.749, 12.08], [5.055, 7.336, 6.441], [0.594, 9.518, 10.169], [9.086, 7.521, 9.554], [6.208, 5.83, 10.118], [5.964, 10.049, 11.37], [9.558, 8.998, 10.013], [4.964, 5.422, 11.08], [1.452, 8.335, 6.7], [1.031, 9.946, 8.7], [3.042, 7.764, 10.18], [2.424, 2.502, 10.813], [5.306, 8.948, 6.218], [9.908, 8.283, 13.126], [2.532, 3.681, 15.448], [5.923, 6.235, 5.576], [10.247, 4.506, 8.885], [1.723, 9.815, 7.278], [6.281, 4.722, 6.147], [6.855, 5.044, 7.636], [4.933, 3.802, 6.219], [8.547, 2.899, 7.555], [9.44, 5.187, 6.482], [0.447, 2.175, 8.148], [0.943, 2.064, 6.579], [4.836, 10.209, 7.176], [1.816, 2.721, 12.284], [10.182, 5.571, 15.874], [5.596, 8.42, 18.708], [2.338, 2.25, 16.836], [0.516, 6.768, 24.368], [0.511, 9.209, 24.43], [9.266, 2.821, 24.007], [2.262, 6.817, 22.41], [4.012, 6.766, 24.367], [2.263, 1.569, 22.426], [2.262, 8.063, 23.999], [3.937, 4.433, 18.919], [8.024, 3.41, 13.449], [9.262, 9.542, 22.617], [0.364, 9.682, 16.855], [5.765, 2.821, 24.008], [3.952, 0.427, 20.782], [5.864, 1.828, 20.258], [9.272, 3.327, 18.822], [0.422, 4.559, 19.046], [5.76, 6.821, 22.409], [9.469, 10.287, 14.753], [0.515, 5.404, 22.892], [2.263, 4.287, 22.61], [7.514, 9.209, 24.432], [0.513, 3.966, 24.426], [5.999, 3.544, 15.342], [9.263, 8.065, 24.0], [7.446, 5.685, 20.796], [4.171, 3.0, 17.406], [2.389, 0.644, 18.587], [9.142, 5.844, 18.867], [7.539, 3.017, 20.701], [9.199, 7.21, 20.326], [4.013, 10.656, 22.908], [0.628, 0.42, 20.723], [9.266, 6.817, 22.413], [2.252, 7.067, 20.314], [7.514, 10.657, 22.91], [5.765, 4.292, 22.613], [7.514, 1.524, 24.385], [2.264, 2.819, 24.008], [0.513, 10.656, 22.908], [9.267, 4.287, 22.608], [7.516, 5.403, 22.889], [0.516, 1.522, 24.384], [4.011, 9.208, 24.428], [9.349, 1.927, 20.331], [4.014, 1.522, 24.383], [7.366, 8.152, 20.519], [3.99, 8.187, 20.624], [2.286, 8.553, 18.751], [1.918, 1.576, 13.428], [5.764, 9.546, 22.62], [7.517, 3.966, 24.422], [5.764, 1.573, 22.426], [5.762, 8.063, 23.999], [4.021, 5.636, 20.751], [7.274, 9.585, 18.991], [0.403, 1.902, 16.121], [4.013, 5.403, 22.891], [2.262, 9.542, 22.617], [0.513, 5.724, 20.735], [9.264, 1.568, 22.427], [9.804, 0.795, 18.676], [7.511, 6.769, 24.363], [1.997, 3.197, 18.639], [2.228, 1.842, 20.298], [2.366, 5.705, 18.829], [7.527, 0.442, 20.551], [4.012, 3.964, 24.424], [7.599, 4.446, 19.205], [3.96, 9.642, 19.214], [5.688, 6.972, 20.28], [0.556, 9.641, 18.991], [5.972, 1.92, 16.575], [0.36, 8.808, 15.011], [7.579, 8.256, 12.27], [10.187, 7.171, 15.784], [8.454, 6.002, 13.396], [9.6, 2.794, 14.444], [3.357, 0.909, 15.638], [8.283, 9.819, 13.228], [9.372, 0.612, 16.736], [5.519, 0.484, 18.721], [7.572, 10.368, 17.149], [8.209, 2.048, 15.888], [0.517, 8.199, 20.485], [6.479, 2.853, 18.483], [5.736, 5.459, 18.798], [2.826, 6.204, 14.436], [7.173, 4.928, 14.489], [0.543, 3.002, 20.617], [4.637, 6.72, 13.935], [2.017, 9.533, 14.257], [9.162, 8.747, 18.895], [6.079, 6.46, 15.172], [4.095, 2.937, 20.259]]}, "run_times": ["melt and quench of 2 cells with the learned potential PET-MAD, 64 runs (168 atoms): 2,030 to 7,468 s each on 4 vCPUs (AMD EPYC, Intel Xeon).", "r²SCAN relaxation, 128 runs (168 atoms): 374 to 7,427 s each on 16 vCPUs (AMD EPYC, Intel Xeon).", "HSE06 single point, 3 runs (168 atoms): 549 to 1,929 s each on 16 vCPUs (AMD EPYC, Intel Xeon)."]}